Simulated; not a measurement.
{"formula": "Ca2Ir2Si", "space_group": "C2/c", "property": "surface energy and work function", "of": {"face": "(0 0 1)", "terminations": ["Si, with Ca at 0.80 Å beneath it as cut", "Ca, with Ir at 0.92 Å beneath it as cut"]}, "method": {"name": "r²SCAN on a slab", "program": "dft", "known_error": "In our r²SCAN tests, work functions were 0.2 eV too low on average and up to 0.7 (37 faces of 16 crystals), and five elements' mean surface energies within 21% of measurement; compounds' are untested."}, "notes": ["The surface stress is rough: in our test on one face of a metal, it went from 0.8 to 1.9 N/m with the mesh and the thickness.", "The slab's two sides differ, so its energy and stress are their means, and any pair of numbers is in the order of the terminations.", "The slab is bare and stoichiometric. A learned potential (PET-OMat) chose its cut and starting positions, from which r²SCAN relaxed it, with its middle held. A reconstruction may have been missed, and no other thickness was tried.", "The values leave out spin–orbit coupling."], "values": {"mean_surface_energy_J_per_m2": 1.45, "work_function_eV": [3.45, 2.47], "mean_tensile_surface_stress_averaged_over_directions_N_per_m": 1.9, "outer_atoms_move_out_from_slab_middle_A": [{"Si": -0.25}, {"Ca": 0.06}]}, "structure": {"cell": {"a": 9.675, "b": 5.821, "c": 7.288, "beta": 100.45}, "sites": [["Ca", "8f", 0.1459, 0.1313, 0.1388], ["Ir", "8f", 0.1324, 0.3571, 0.51], ["Si", "4e", 0, 0.5647, 0.25]], "relaxed_in": "r²SCAN", "starting_structure": "a measured one from the Crystallography Open Database", "slab": {"atoms": 20, "thickness_A": 14.3, "surface_cell": {"a": 5.65, "b": 5.65, "gamma": 62.1}}}, "ground_state": {"method": "r²SCAN", "program": "dft", "energy_above_hull_meV_per_atom": 0, "magnetic_order": "none"}, "notes_on_the_results": {"notes": ["The cut breaks 14.2 Ca–Ir (3.03 Å), 10.7 Ca–Si (3.07 to 3.42 Å), 7.1 Ir–Si (2.39 to 2.41 Å) and 3.6 Ca–Ca (3.50 Å) bonds per nm², besides 3.6 Ca–Si (3.73 Å) contacts, for the two new faces together.", "Another cut of this face gives 1.4 J/m²."]}, "run_times": {"this_property": ["The learned potential PET-OMat, first guess at the structure, which DFT may not use (10 atoms): 9 s on 4 vCPUs (Intel Xeon).", "The learned potential PET-OMat, screening and relaxations of candidate slabs, 3 runs (at most 112 atoms): from 35 s (1 face) to 2.9 min (15 faces) on 16 vCPUs (Intel Xeon), summing to 4.1 min.", "r²SCAN relaxation in a fixed cell, 4 runs (cell with vacuum): from 51 s (20 atoms, 49 k-points, 5 steps) to 1.7 min (40 atoms, 28 k-points, 6 steps) on 16 vCPUs (AMD EPYC), summing to 4.5 min.", "r²SCAN single point, 8 runs: from 23 s (10 atoms, 10×10×10 k-mesh) to 96 s (40 atoms, 60 k-points, cell with vacuum) on 16 vCPUs (AMD EPYC), summing to 7.3 min.", "Together these used 4.2 vCPU-hours.", "These runs were for 4 cuts of its faces together."]}}